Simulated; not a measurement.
{"formula": "Ba3Cr2NbO9", "space_group": "P-3m1", "property": "band gap", "method": {"name": "HSE06, without phonons or spin–orbit coupling", "program": "The DFT code, with its own PAW data", "known_error": "In our tests on 44 magnetic insulators of 3d metals, HSE06 missed the measured gap, mostly an edge of absorption, by 0.7 eV on average, and was usually too wide."}, "notes": ["HSE06 can hold up moments and open a false gap in a compound that is really a metal, as many with one d electron or a mixed valence are.", "The remaining notes are on the crystal's structure and ground state.", "r²SCAN+U can choose the wrong magnetic order, or give one to a crystal that really has none."], "caution": "The crystal's structure or ground state is in some doubt; see the notes after the results.", "values": {"band_gap_eV": 0.96, "gap_type": null, "least_direct_gap_eV": null, "sizes_of_the_largest_moments_within_atomic_spheres_μB": {"Cr": 2.46}}, "structure": {"cell": {"a": 5.645, "c": 6.922}, "sites": [["Ba", "1a", 0, 0, 0], ["Ba", "2d", "1/3", "2/3", 0.3263], ["Cr", "2d", "1/3", "2/3", 0.8421], ["Nb", "1b", 0, 0, 0.5], ["O", "3e", 0.5, 0, 0], ["O", "6i", 0.1671, 0.8329, 0.6671]], "relaxed_in": "r²SCAN+U (U = 1 eV on Cr)", "starting_structure": "a calculated one from the Alexandria database"}, "ground_state": {"method": "r²SCAN+U", "program": "dft", "energy_above_hull_meV_per_atom": 46, "band_gap_eV": 0.0, "magnetic_order": "antiferromagnetic", "kind_of_order_is_decided_in_this_method": false}, "notes_on_the_results": {"notes": ["The band edges were sought over the whole zone, but the least direct gap wasn't.", "HSE06's state is the lowest that the DFT code found in a search among other orbitals, spin states and valences, in the ground state's cell and magnetic order.", "It lies 2.5 meV per atom below the state that HSE06 reaches without a search, which over the whole zone has no gap, or one under 0.05 eV.", "Atoms of Cr whose moments are alike in size in r²SCAN+U, at about 2.10 μB, have from 2.02 to 2.46 μB in it.", "Its electrons have less symmetry than the structure, which wasn't relaxed in that state.", "A distortion would probably widen the gap.", "The search can miss a lower state, and doesn't try orders of the charges or orbitals that need a larger cell.", "The gap is from a k-mesh of 45 points, and changes by under 1% on one of 112.", "The structure was relaxed as a metal's, since r²SCAN+U leaves it no gap.", "The remaining notes are on the crystal's structure and ground state.", "The magnetic order is undecided, since the states that were compared may fill their orbitals differently.", "In its magnetic order, a distortion strains the crystal by up to 0.9% and shifts atoms by up to 0.03 Å, which is averaged out in the structure that is given.", "The ground state's Fermi level lies about 0.3 eV below a gap of about 1.4 eV, with 2 holes between them for every 30 atoms.", "The crystal comes out as a metal with its U, which suits insulators: a U favours moments, and an order of charges or orbitals that would open a gap can be missed."]}, "run_times": {"this_property": ["HSE06 single point (30 atoms, 45 k-points, spin-polarised): 2.9 min on 16 vCPUs (Intel Xeon).", "HSE06 search for a lower state of the electrons (30 atoms, 45 k-points, spin-polarised): 49 min on 16 vCPUs (Intel Xeon).", "HSE06 single point with a search for the band edges (30 atoms, 45 k-points, spin-polarised): 3.1 min on 16 vCPUs (Intel Xeon).", "HSE06 single point with a search for the band edges, on a denser k-mesh (30 atoms, 112 k-points, spin-polarised): 8.3 min on 16 vCPUs (Intel Xeon).", "HSE06 single point, repeated for the band edges of the state without a search (30 atoms, 45 k-points, spin-polarised): 2.5 min on 16 vCPUs (Intel Xeon).", "HSE06 single point for the band edges of the state without a search (30 atoms, 45 k-points, spin-polarised): 1.9 min on 16 vCPUs (Intel Xeon).", "Together these used 18 vCPU-hours."]}}